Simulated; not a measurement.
{"material": "amorphous In₆₀Ge₂₆Sn₁₄ oxide", "family": "amorphous oxide semiconductors", "design": {"base": "In", "second": "Ge", "second_percent": 26, "third": "Sn", "third_percent": 14, "fourth": null, "fourth_percent": 0}, "nominal_atomic_percent": {"Ge": 9.63, "In": 22.22, "O": 62.96, "Sn": 5.19}, "method": "One cell of this glass, which learned potentials quenched from the melt and DFT then relaxed. One cell's values scatter about the glass's. Springs kept the hot anions from pairing. So fast a quench leaves more disorder than a real glass has, and the composition may really crystallise or unmix. VASP then calculated the cells in r²SCAN+rVV10 at one k-point, without spin. A cell counts as relaxed if no force is over 0.15 eV/Å. A learned potential proposes how the ions follow a strain or a field, and directions in which it slides are pinned. That can leave one cell's modulus a fifth too high. The moduli are Voigt's averages, an upper bound. Neighbours are counted within 1.32 times the cation's usual distance to its three nearest anions, and their means are over the cations. The mean bond length averages each kind of bond's median. The formation energy is from the elements' crystals and molecules, whose runs had their own cutoff and k-meshes, with no correction. The electrons' responses are plain r²SCAN's. The spectrum is of independent electrons on a finer mesh, with the empty bands raised by HSE06's shift. Tauc's line is fitted where α is 30,000 to 200,000 per cm, and no gap is given where it ends well below the cells' lowest transitions. The index is at 633 nm, from ε∞ in a finite field, with that spectrum's dispersion.", "check_against_measurements": {"summary": "Against measurements on dense films and bulk glasses of oxides and oxynitrides, this method's mean error, and its root-mean-square error in a change, were: density 1% low and 5% (45 cases); Young's modulus 18% low and 21% (29 cases); index 1% high and 3% (34 cases); dielectric constant κ 3% low and 37% (76 cases); Tauc gap 13% low and 23% (31 cases, and 1 with no value). Over amorphous materials of all sorts, they were 1% high and 2% for 50 bond lengths, and 1% high and 13% for 53 coordination numbers. No formation energy or thermal conductivity was compared.", "properties": {"density": {"bar": "met", "least_change_taken_as_resolved": "12%"}, "Young's modulus": {"bar": "missed, with an error in a change of 21% (23% among films), against a bar of 11% and 64% for predicting no change", "least_change_taken_as_resolved": "26%"}, "refractive index": {"bar": "missed, with an error in a change of 4.1% among films, against a bar of 3.5% and 19% for predicting no change", "least_change_taken_as_resolved": "7%"}, "dielectric constant κ": {"bar": "missed, with an error in a change of 37% (45% among films), against a bar of 15% and 90% for predicting no change", "least_change_taken_as_resolved": "57%"}, "mean bond length": {"bar": "missed, with an error in a change of 2.7% among films, against a bar of 2% and 22% for predicting no change", "least_change_taken_as_resolved": "4%"}, "mean coordination number": {"bar": "missed, with an error in a change of 13% (15% among films), against a bar of 10% and 69% for predicting no change", "least_change_taken_as_resolved": "17%"}}}, "atoms_in_the_cell": {"Ge": 10, "In": 22, "O": 63, "Sn": 5}, "density_g_per_cm3": 6.545, "youngs_modulus_gpa": 123.668, "mean_coordination": 5.622, "mean_bond_length_angstrom": 2.071, "formation_energy_ev_per_atom": -1.797, "bulk_modulus_gpa": 122.0, "shear_modulus_gpa": 46.455, "failures": [], "structure_from_the_learned_potential": {"cubic_cell_side_angstrom": 10.752, "positions_angstrom": {"Ge": [[8.163, 7.308, 10.673], [10.574, 5.406, 4.41], [7.602, 8.94, 5.66], [0.296, 4.687, 10.137], [6.963, 2.469, 3.028], [3.961, 4.348, 7.782], [1.785, 6.164, 6.462], [1.18, 3.203, 1.993], [7.294, 10.254, 0.604], [5.109, 6.412, 3.525]], "In": [[6.665, 4.775, 0.582], [0.032, 9.231, 10.121], [3.994, 3.431, 4.321], [3.216, 5.351, 0.227], [2.443, 1.373, 9.423], [8.384, 3.635, 8.098], [5.851, 6.619, 8.147], [9.14, 1.917, 0.657], [2.635, 8.674, 8.055], [9.394, 9.531, 2.666], [5.742, 2.177, 9.47], [5.198, 10.088, 3.238], [9.646, 6.689, 7.652], [6.675, 1.254, 5.883], [8.109, 6.574, 2.996], [10.435, 9.789, 6.175], [3.797, 9.157, 0.354], [1.655, 0.168, 3.206], [5.655, 9.771, 8.241], [0.712, 3.25, 7.302], [10.162, 2.006, 4.468], [1.214, 7.072, 1.887]], "O": [[3.832, 10.475, 7.604], [5.484, 1.51, 2.724], [2.792, 2.527, 2.906], [4.472, 1.966, 5.667], [1.939, 4.815, 1.799], [1.616, 8.772, 3.257], [1.656, 1.406, 7.576], [7.094, 1.208, 10.729], [6.808, 3.915, 9.464], [4.471, 8.047, 3.639], [4.017, 5.569, 9.045], [5.679, 9.685, 1.23], [0.027, 8.73, 1.33], [2.52, 4.497, 6.69], [8.057, 0.276, 2.087], [4.03, 2.742, 8.377], [4.298, 0.866, 10.321], [3.302, 7.281, 6.441], [4.459, 8.305, 9.144], [8.008, 1.833, 4.26], [7.98, 8.52, 3.904], [9.766, 2.636, 6.433], [2.098, 2.235, 0.548], [6.449, 6.49, 4.693], [7.792, 5.671, 7.282], [9.392, 7.7, 9.495], [6.665, 6.663, 10.036], [1.474, 3.769, 9.174], [3.307, 10.679, 1.889], [2.062, 9.761, 9.828], [1.735, 9.497, 6.232], [1.063, 7.134, 7.774], [1.503, 1.457, 4.934], [1.471, 6.538, 4.763], [10.349, 10.555, 4.219], [6.115, 6.176, 2.11], [8.022, 8.562, 1.148], [0.056, 5.257, 6.254], [8.353, 10.486, 6.47], [7.281, 9.578, 9.586], [9.261, 2.087, 9.155], [10.328, 10.078, 8.228], [6.268, 10.132, 5.044], [1.062, 6.191, 10.563], [0.173, 1.673, 2.355], [7.039, 3.132, 6.61], [7.776, 3.264, 1.721], [9.358, 10.695, 10.636], [3.203, 7.282, 1.085], [0.373, 3.848, 3.739], [9.818, 4.941, 8.91], [6.122, 3.774, 3.97], [10.512, 3.632, 0.726], [4.706, 3.692, 0.669], [8.524, 5.923, 0.966], [6.642, 0.884, 8.003], [3.789, 5.397, 3.92], [10.279, 6.578, 3.105], [5.196, 5.095, 6.767], [3.498, 10.292, 4.544], [9.215, 8.051, 6.129], [8.737, 5.085, 4.456], [6.52, 8.307, 6.983]], "Sn": [[7.027, 4.806, 5.583], [2.923, 0.703, 6.128], [3.939, 1.845, 1.348], [2.774, 8.343, 4.759], [8.587, 0.242, 8.679]]}}, "structure_relaxed_by_dft": {"cubic_cell_side_angstrom": 10.719, "positions_angstrom": {"Ge": [[8.033, 7.285, 10.61], [10.597, 5.426, 4.367], [7.58, 8.903, 5.66], [0.299, 5.043, 10.406], [7.053, 2.196, 2.953], [4.03, 4.276, 7.645], [1.787, 6.126, 6.451], [1.105, 3.196, 1.887], [7.241, 10.239, 0.59], [5.111, 6.331, 3.454]], "In": [[6.688, 4.687, 0.596], [10.663, 9.034, 10.226], [4.093, 3.318, 4.172], [3.32, 5.182, 0.068], [2.461, 0.999, 9.32], [8.43, 3.61, 8.084], [5.892, 6.552, 8.034], [9.127, 1.946, 0.569], [2.572, 8.594, 8.087], [9.22, 9.618, 2.761], [5.705, 2.186, 9.443], [5.179, 10.043, 3.246], [9.615, 6.636, 7.619], [6.665, 1.265, 5.878], [8.117, 6.539, 2.949], [10.414, 9.741, 6.235], [3.828, 9.029, 0.368], [1.42, 0.014, 2.965], [5.55, 9.765, 8.223], [0.732, 3.443, 7.701], [10.247, 2.072, 4.564], [1.257, 7.205, 1.943]], "O": [[3.675, 10.526, 7.699], [5.376, 1.497, 2.732], [2.752, 2.701, 2.698], [4.438, 1.981, 5.681], [1.664, 4.887, 1.369], [1.735, 8.688, 3.343], [1.619, 1.554, 7.55], [7.037, 1.229, 10.711], [6.877, 3.869, 9.445], [4.491, 7.971, 3.592], [4.194, 5.52, 8.895], [5.669, 9.581, 1.256], [0.187, 9.252, 1.569], [2.473, 4.464, 6.739], [7.796, 0.347, 2.204], [3.994, 2.724, 8.384], [4.33, 0.733, 10.28], [3.331, 7.218, 6.487], [4.407, 8.278, 9.115], [8.101, 1.825, 4.321], [7.921, 8.452, 3.907], [9.898, 2.783, 6.518], [2.022, 2.111, 0.379], [6.454, 6.391, 4.622], [7.778, 5.624, 7.226], [9.137, 7.759, 9.338], [6.542, 6.616, 10.007], [1.681, 4.422, 9.434], [3.271, 10.592, 1.919], [2.001, 9.612, 9.89], [1.736, 9.456, 6.254], [1.058, 7.095, 7.783], [1.588, 1.367, 4.703], [1.57, 6.466, 4.722], [10.275, 10.542, 4.295], [6.129, 6.125, 2.042], [8.058, 8.534, 1.162], [0.052, 5.321, 6.214], [8.348, 10.44, 6.54], [7.156, 9.532, 9.569], [9.281, 1.999, 9.107], [10.348, 10.01, 8.318], [6.351, 10.144, 4.992], [0.422, 6.785, 0.028], [0.083, 1.68, 2.286], [7.075, 3.095, 6.626], [7.792, 3.188, 1.717], [9.176, 10.6, 10.686], [3.173, 7.132, 0.956], [0.426, 3.877, 3.644], [9.957, 4.881, 8.892], [6.208, 3.604, 3.926], [10.4, 3.657, 0.676], [4.716, 3.582, 0.588], [8.511, 5.888, 0.899], [6.582, 0.867, 7.986], [3.789, 5.269, 3.697], [10.276, 6.647, 3.096], [5.195, 5.006, 6.552], [3.668, 10.172, 4.719], [9.18, 8.026, 6.121], [8.77, 5.05, 4.389], [6.424, 8.301, 6.93]], "Sn": [[7.064, 4.698, 5.487], [2.862, 0.731, 6.082], [3.849, 1.762, 1.271], [2.887, 8.31, 4.833], [8.541, 0.16, 8.662]]}}, "run_times": ["melt and quench on the learned potential PET-MAD-S 1.6 (with VASP's single points, to correct its pressure), 6 runs (97 to 100 atoms): 2,291 to 4,301 s each on 16 vCPUs (AMD EPYC, Intel Xeon).", "r²SCAN+rVV10 relaxation in VASP, 6 runs (97 to 100 atoms): 768 to 5,296 s each on 16 vCPUs (AMD EPYC, Intel Xeon).", "r²SCAN response to a field in VASP, 4 runs (97 to 100 atoms): 1,230 to 3,342 s each on 16 vCPUs (AMD EPYC, Intel Xeon).", "r²SCAN+rVV10 force constants in VASP, 4 runs (97 to 100 atoms): 1,241 to 1,540 s each on 16 vCPUs (AMD EPYC, Intel Xeon).", "r²SCAN+rVV10 elastic constants in VASP, 6 runs (97 to 100 atoms): 1,959 to 4,004 s each on 16 vCPUs (AMD EPYC, Intel Xeon).", "HSE06 levels in VASP, 4 runs (97 to 100 atoms): 189 to 695 s each on 16 vCPUs (AMD EPYC, Intel Xeon).", "r²SCAN optical spectrum in VASP, 4 runs (97 to 100 atoms): 1,961 to 2,224 s each on 16 vCPUs (AMD EPYC, Intel Xeon)."]}